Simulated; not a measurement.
{"formula": "ZrSeS", "space_group": "Pmn2_1", "property": "band gap", "method": {"name": "HSE06, without phonons or spin–orbit coupling, but for the values that name the coupling", "program": "dft", "known_error": "In our tests on 150 semiconductors to which it gave 1 to 4 eV, HSE06 missed the measured gap by 0.3 eV on average, and was up to about 1 eV too narrow in ionic ones."}, "notes": ["HSE06's band edges were sought on its k-mesh, at points where the ground state's bands lie at or near their edges, and where its own levels pointed to a narrower gap. So a place that symmetry doesn't fix is usually taken from those bands, and is only rough.", "In our tests on 16 gaps under 4 eV, HSE06 with the coupling was 0.2 eV narrower than measured on average, and it can be 1 eV narrower in an ionic crystal.", "Coordinates of k are in the reciprocal axes of the conventional cell."], "structure": {"cell": {"a": 3.734, "b": 6.461, "c": 12.263}, "sites": [["Zr", "2a", 0, 0.0667, 0], ["Zr", "2a", 0, 0.4242, 0.4977], ["Se", "2a", 0, 0.4033, 0.1284], ["Se", "2a", 0, 0.7612, 0.3689], ["S", "2a", 0, 0.0937, 0.6144], ["S", "2a", 0, 0.7366, 0.8833]], "relaxed_in": "r²SCAN+rVV10", "starting_structure": "a calculated one from the Open Quantum Materials Database"}, "values": {"band_gap_eV": 1.38, "gap_type": "indirect", "valence_top_at": "Γ", "conduction_bottom_at": "near k = (0.47, 0.5, 0)", "least_direct_gap_eV": 1.46, "least_direct_gap_at": "Γ", "band_gap_with_spin_orbit_eV": 1.29}, "measured": ["Measured on ZrSSe (P-3m1): band gap 1.46 eV (single crystal, n-type, approximate).", "Measured on ZrSSe (alloy, P-3m1): band gap 1.32 eV (optical absorption)."], "ground_state": {"method": "r²SCAN+rVV10", "program": "dft", "energy_above_hull_meV_per_atom": 5, "band_gap_eV": 0.98, "magnetic_order": "none"}, "notes_on_the_results": {"notes": ["The gap with spin–orbit coupling is HSE06's, less the 0.09 eV that the coupling takes from the gap in r²SCAN on this structure."]}, "run_times": {"this_property": ["HSE06 single point with band energies (12 atoms, 64 k-points, bands at 1 k-point): 29 s on 16 vCPUs (AMD EPYC).", "r²SCAN single point, 2 runs (12 atoms): 12 s (30 k-points) and 24 s (150 k-points) on 4 vCPUs (AMD EPYC).", "r²SCAN single point with band energies (12 atoms, 30 k-points, bands at 66 k-points): 10 s on 16 vCPUs (AMD EPYC).", "r²SCAN single point with band energies, 3 runs (12 atoms, 30 k-points): from 14 s (bands at 10 k-points) to 23 s (bands at 14 k-points) on 4 vCPUs, summing to 56 s.", "r²SCAN+SOC single point with band energies (12 atoms, 30 k-points, with a search for the band edges over many further k-points): 70 s on 16 vCPUs (AMD EPYC).", "Together these used 35 vCPU-minutes.", "Of these, the runs added for a study of the band edges with spin–orbit coupling (methods run: r²SCAN, r²SCAN+SOC) used 27 vCPU-minutes.", "A calculation may also rest on runs that weren't added for it."]}}